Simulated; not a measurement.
{"formula": "SrGeS2", "space_group": "Pmc2_1", "property": "spin–orbit splittings at the band edges", "method": {"name": "r²SCAN with spin–orbit coupling", "program": "dft", "known_error": "In our tests on 11 semiconductors with no atom heavier than tellurium, r²SCAN's split-off energies were typically 5% under the measured ones (in Carrier and Wei, arXiv:cond-mat/0403409), while its gaps are usually too narrow, and its spin splittings have had only one test against measurement (Sakano et al., arXiv:1205.3005)."}, "notes": ["The bands, and so the gap, were made self-consistent with spin–orbit coupling, with no atom moved.", "Coordinates of k are in the reciprocal axes of the conventional cell."], "structure": {"cell": {"a": 4.06, "b": 4.169, "c": 11.109}, "sites": [["Sr", "2a", 0, 0.1999, 0], ["Ge", "2b", 0.5, 0.3764, 0.2337], ["S", "2a", 0, 0.2718, 0.7201], ["S", "2b", 0.5, 0.3023, 0.4368]], "relaxed_in": "r²SCAN", "starting_structure": "a calculated one from the Open Quantum Materials Database"}, "values": {"r²SCAN_gap_without_the_coupling_eV": 1.08, "r²SCAN_gap_with_the_coupling_eV": 1.07, "valence_top_at": "near k = (0.08, 0.5, 0.01)", "conduction_bottom_at": "near k = (0.02, 0.5, 0)", "valence_spin_splitting_meV": 9, "conduction_spin_splitting_meV": 9, "conduction_spin_splitting_coefficient_α_eV_Å": 0.15}, "ground_state": {"method": "r²SCAN", "program": "dft", "energy_above_hull_meV_per_atom": 68, "magnetic_order": "none"}, "notes_on_the_results": {"notes": ["Without the coupling, neither edge is a threefold level that lies clear of the other bands, so no split-off energy is given.", "Spins at the valence edge: the band's two branches lie 8.7 meV apart. The edge lies 0.126 Å⁻¹ from the zone-boundary point k = (0, 0.5, 0), where time reversal makes them meet, and 60 meV higher than the band there. That is more than the splitting, so the edge has been moved by something else, and no linear coefficient describes it. Close to that point the band's branches part by 2αk, with α of 0.30 eV Å along [0 1 0], 0.07 along [1 0 0], and next to nothing at right angles to both, which doesn't count as the edge's.", "Spins at the conduction edge: the band's two branches lie 9.1 meV apart. The edge lies 0.032 Å⁻¹ from the zone-boundary point k = (0, 0.5, 0), where time reversal makes them meet, and 1.4 meV lower than the band there. Near that point they part by 2αk, with a linear coefficient α of 0.15 eV Å along [1 0 0], 0.11 along [0 1 0], and next to nothing at right angles to both. The spins turn the opposite way to k as k goes round the point, in Dresselhaus's pattern. Their component along any one axis makes up at most 62% of their squared length, with each direction of k weighted by its splitting squared. Rashba's pattern makes up 1% of the spins' squared length, with the same weights.", "The remaining notes are on the crystal's structure and ground state.", "At its size, the gap in r²SCAN is typically 20 to 40% too narrow, by our tests, and can be under half the real one."]}, "run_times": {"this_property": ["r²SCAN+SOC single point with band energies (8 atoms, 50 k-points, with a search for the band edges over many further k-points): 40 s on 16 vCPUs (AMD EPYC)."]}}